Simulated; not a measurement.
{"formula": "RhSbTe", "space_group": "P2_13", "property": "Mössbauer parameters", "of": {"nucleus": "121Sb"}, "method": {"name": "r²SCAN", "program": "dft", "known_error": "In our tests its isomer shifts missed 16 measured ones by 0.5 mm/s on average, and its quadrupole couplings missed 83 measured ones of various elements, three of them Sb's, by 10% in the median."}, "notes": ["The parameters are for atoms at rest. Velocities are for the γ ray of 37.13 keV. The coupling is eQVzz, for the ground level's tabulated quadrupole moment Q of −543 mb (Stone, IAEA, INDC(NDS)-0833, 2021).", "The isomer shift is against InSb, from the density at the nucleus by a straight line that is fitted to the measured shifts of 16 sites. In our tests that line put InSb itself at +0.47 mm/s, and not at zero. How well it ranks similar crystals hasn't been tested.", "Spin–orbit coupling is left out, which can move the gradients at and beside Sb and Te. In our tests it moved some heavy elements' by next to nothing, and Bi's in Bi₂Se₃ by over half."], "caution": "The crystal's structure or ground state is in some doubt; see the notes after the results.", "structure": {"cell": {"a": 6.448}, "sites": [["Rh", "4a", 0.0021, 0.0021, 0.0021], ["Sb", "4a", 0.6266, 0.6266, 0.6266], ["Te", "4a", 0.3738, 0.3738, 0.3738]], "relaxed_in": "r²SCAN", "starting_structure": "a calculated one from the Materials Project"}, "values": {"sites": {"Sb": {"isomer_shift_mm_per_s": -0.55, "quadrupole_coupling_mm_per_s": -13.19, "Vzz_1e21_V_per_m2": 30.1, "asymmetry": 0, "Vzz_axis": "along ⟨111⟩ (towards a neighbouring Te)"}}}, "ground_state": {"method": "r²SCAN", "program": "dft", "energy_above_hull_meV_per_atom": 0, "magnetic_order": "none"}, "notes_on_the_results": {"notes": ["By Löwdin's projections, Sb's valence shell holds 1.69 s and 3.19 p electrons, of which the p orbital along the axis of Vzz holds 0.87 electrons, and the two across it 1.16 each on average. These counts move charge from anions to cations, so they compare only between sites with like neighbours, and to about 0.03 electron. In our tests such counts followed large changes of a gradient, but not always those of about 10%. In a few test crystals an s electron was worth about −19 mm/s of shift, and a p electron +1.", "The remaining notes are on the crystal's structure and ground state.", "Without spin–orbit coupling, a narrow gap in r²SCAN of a compound of Sb, Te, Hg or Tl can be too wide as well as too narrow."]}, "run_times": {"this_property": ["r²SCAN single point with electric field gradients (12 atoms, 128 k-points): 14 s on 4 vCPUs (AMD EPYC).", "r²SCAN single point (12 atoms, 128 k-points): 20 s on 4 vCPUs (AMD EPYC).", "Together these used 2.3 vCPU-minutes."]}}